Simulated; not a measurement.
{"formula": "Ag2GaAl", "space_group": "Pmm2", "property": "Bader charges", "method": {"name": "r²SCAN, with Bader's analysis of the density", "program": "our DFT code", "known_error": "In our tests on over 100 crystals, our DFT code's and VASP's mean charges of an element differed by 0.01 e in the median, and by about 0.3 e at most, in perchlorates, where our DFT code's match a calculation with all the electrons."}, "notes": ["Sites are numbered by element in the order of the structure's list, and are given only where an element's atoms differ by 0.05 e or more.", "A Bader charge is not an oxidation state: in a salt it's usually smaller, and in an alloy it also counts how the atoms share the space.", "Our own script averages the atoms' charges, and gives any maximum of the density on a bond between two like atoms of a non-metal or metalloid to those atoms.", "Electrons between the atoms, as in an electride, count as an atom's unless the density has a maximum there."], "values": {"mean_charges_e": {"Ag": -0.42, "Ga": -0.01, "Al": 0.86}, "charges_of_unlike_sites_e": {"Ag1": -0.53, "Ag2": -0.32}, "mean_basin_volumes_Å3": {"Ag": 18.7, "Ga": 16.4, "Al": 12.6}}, "structure": {"cell": {"a": 2.912, "b": 4.768, "c": 4.779}, "sites": [["Ag", "1a", 0, 0, 0], ["Ag", "1d", 0.5, 0.5, 0.2003], ["Ga", "1b", 0, 0.5, 0.6923], ["Al", "1c", 0.5, 0, 0.5049]], "relaxed_in": "r²SCAN", "starting_structure": "a calculated one from the Alexandria database"}, "ground_state": {"method": "r²SCAN", "program": "our DFT code", "energy_above_hull_meV_per_atom": 37, "magnetic_order": "none"}, "run_times": {"this_property": ["Our DFT code, r²SCAN single point with Bader charges (4 atoms, 3,200 k-points): 45 s on 4 vCPUs (AMD EPYC)."]}}